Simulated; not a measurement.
{"formula": "AgBr", "space_group": "Fm-3m", "property": "the elastic constants, and the bulk, shear and Young's moduli", "method": {"name": "small strains, starting from the crystal as relaxed in OFR2", "program": "VASP 6.6.1", "run_in": "OFR2", "as_run": ["VASP strained the relaxed crystal, in OFR2."], "in_general": "The cell is strained slightly along each independent direction, its atoms are relaxed, and the elastic constants are read from the stresses, in the ground state's own method and magnetic order. The moduli are Hill's means for a dense polycrystal at 0 K. They say how a perfect crystal gives at first, and nothing of when it yields or breaks. Our DFT code, VASP or ABINIT gives the forces and stresses, and our own scripts fit the constants to them. Outside our DFT code they also relax the atoms, and they correct VASP's stress for its cutoff."}, "notes": ["VASP strained the relaxed crystal, in OFR2."], "structure": {"cell": {"a": 5.698}, "sites": [["Ag", "4a", 0, 0, 0], ["Br", "4b", 0.5, 0.5, 0.5]], "relaxed_in": "OFR2", "starting_structure": "a measured one from the Crystallography Open Database"}, "values": {"bulk_modulus_in_GPa": 50, "shear_modulus_in_GPa": 10, "Young's_modulus_in_GPa": 28}, "notes_on_the_results": {"notes": ["Elastic constants in GPa (atoms relaxed under strains of about 1%): C₁₁ = 74.0, C₁₂ = 37.6, C₄₄ = 6.5.", "A polycrystal, by Hill's mean: bulk modulus 49.7 GPa, shear modulus 10.0 GPa, Young's modulus 28.1 GPa, Poisson's ratio 0.41."]}, "run_times": {"this_calculation": ["The learned potential PET-OMat, finite-difference Hessian to precondition DFT's relaxation, 2 runs (2 atoms): 1 s each on 4 vCPUs (AMD EPYC).", "VASP, OFR2 relaxation in a fixed cell for the elastic constants, 2 runs (2 atoms, 10×10×10 k-mesh, 1 step): 35 to 37 s each on 16 vCPUs (AMD EPYC).", "Together these used 19 vCPU-minutes."]}}